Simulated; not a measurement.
{"formula": "InNbO4", "space_group": "Cmcm", "property": "band gap", "method": {"name": "HSE06, without phonons or spin–orbit coupling, but for the values that name the coupling", "program": "dft"}, "notes": ["Coordinates of k are in the reciprocal axes of the conventional cell."], "caution": "The crystal's structure or ground state is in some doubt; see the notes after the results.", "values": {"band_gap_eV": 4.91, "gap_type": "indirect", "valence_top_at": "zone-boundary point k = (0, 1, 0)", "conduction_bottom_at": "Γ", "least_direct_gap_eV": 5.28, "least_direct_gap_at": "Γ", "band_gap_with_spin_orbit_eV": 4.91}, "structure": {"cell": {"a": 6.006, "b": 8.875, "c": 6.652}, "sites": [["In", "4a", 0, 0, 0], ["Nb", "4c", 0, 0.3565, 0.25], ["O", "8f", 0, 0.2372, 0.0313], ["O", "8g", 0.2374, 0.978, 0.25]], "relaxed_in": "r²SCAN", "starting_structure": "a calculated one from the Alexandria database"}, "ground_state": {"method": "r²SCAN", "program": "dft", "energy_above_hull_meV_per_atom": 137, "band_gap_eV": 3.9, "magnetic_order": "none"}, "notes_on_the_results": {"notes": ["Spin–orbit coupling doesn't change the gap in r²SCAN on this structure, and so is taken not to change HSE06's.", "The remaining notes are on the crystal's structure and ground state.", "The crystal lies 137 meV per atom above another structure of this formula, a measured one (COD 1524100) in space group P2/c."], "on_the_method": {"known_error": "In our tests on 35 oxides of early transition metals to which it gave over 4 eV, HSE06's gap was always wider than the measured one, mostly an edge of absorption, by 1.0 eV on average."}}, "run_times": {"this_property": ["HSE06 single point with band energies (12 atoms, 45 k-points, bands at 4 k-points): 12 s on 16 vCPUs (AMD EPYC).", "r²SCAN+SOC single point with band energies (12 atoms, 48 k-points, with a search for the band edges over many further k-points): 10 s on 16 vCPUs (AMD EPYC).", "Together these used 5.9 vCPU-minutes.", "Of these, the runs added for a study of the band edges with spin–orbit coupling (methods run: r²SCAN+SOC) used 2.7 vCPU-minutes.", "A calculation may also rest on runs that weren't added for it."]}}